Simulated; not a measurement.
{"formula": "K3NaNp2O6", "space_group": "C2/c", "property": "magnetic ground state among collinear orders", "method": {"name": "r²SCAN", "program": "dft", "known_error": "On compounds of Ce, Yb and the actinides in our tests, it told rightly whether a magnet has a net moment or is an antiferromagnet in 29 of 41, and gave moments to 30 of 43 that have no magnetic order. Its competing phases and elements may have used any of our builds. Put on one zero, their energies agreed within 0.13 meV per atom in nine of ten, but about one magnetic run in fifty ended in another state."}, "notes": ["The moments are spins alone, and a site's is that within a sphere whose radius is about 0.4 of its atom's shortest bond.", "A label such as Np1 counts that element's sites, in the structure's order.", "A partly filled 5f shell has several states in r²SCAN, and a calculation can end in one that is up to 0.1 eV per atom above the lowest, with another gap and another ranking of the magnetic orders.", "The moments on neptunium are the spins alone, without the orbital moment, which opposes the spin and is usually as large or larger. The real moments on neptunium, and their order, may be quite different, or they may vanish.", "The fillings of the 5f orbitals in these states weren't compared, so some of the difference between them may not be a coupling of the spins.", "r²SCAN puts the filled 5f levels of neptunium too high and the empty ones too low, so the real gap may be much wider than r²SCAN's, as it was by 1.5 to 2 eV in our tests of three dioxides."], "caution": "Some of these results are doubtful; see the notes after them.", "structure": {"cell": {"a": 6.101, "b": 10.565, "c": 12.528, "beta": 99.29}, "sites": [["K", "4c", 0.25, 0.25, 0], ["K", "8f", 0.2327, 0.0777, 0.4998], ["Na", "4e", 0, 0.9162, 0.25], ["Np", "4e", 0, 0.2503, 0.25], ["Np", "4e", 0, 0.5831, 0.25], ["O", "8f", 0.0973, 0.4164, 0.153], ["O", "8f", 0.1519, 0.1002, 0.1546], ["O", "8f", 0.1524, 0.2681, 0.6535]], "relaxed_in": "r²SCAN", "starting_structure": "a guess, made by putting other elements into another crystal's structure, and relaxing or resizing it with learned potentials"}, "values": {"magnetic_order": "antiferromagnetic", "kind_of_order_is_decided_in_this_method": true, "net_moment_μB_per_formula_unit": 0.0, "site_moments_μB": {"Np1": [2.62, -2.62], "Np2": [2.62, -2.62]}, "list_of_orders": [{"order": "the ground state's order (spins opposed in 1/3 of the Np1–Np2 pairs at 3.51 Å, half of the Np2–Np2 pairs at 6.51 Å and none of the Np1–Np1 pairs at 6.52 Å)", "energy_meV_per_magnetic_atom": -132}, {"order": "parallel spins", "energy_meV_per_magnetic_atom": 0}, {"order": "spins opposed in none of the Np1–Np2 pairs at 3.51 Å, half of the Np2–Np2 pairs at 6.51 Å and half of the Np1–Np1 pairs at 6.52 Å", "energy_meV_per_magnetic_atom": 0.0}, {"order": "spins opposed in all of the Np1–Np2 pairs at 3.51 Å, half of the Np2–Np2 pairs at 6.51 Å and half of the Np1–Np1 pairs at 6.52 Å", "energy_meV_per_magnetic_atom": 38}]}, "ground_state": {"method": "r²SCAN", "program": "dft", "energy_above_hull_meV_per_atom": 0}, "notes_on_the_results": {"notes": ["By their coarse meshes of k-points, the list's energies can be several meV off.", "Spins are opposed in 1/3 of the Np1–Np2 pairs at 3.52 Å. The spins form (1 0 −1) layers 2.9 Å apart, two up and two down.", "This is the lowest state found from 24 collinear starts. The list's distances and energies, per Np, are from rougher runs with fewer k-points, on the structure relaxed from parallel spins. With the two compared states relaxed and with the full k-points, this state lies 133 meV per Np below parallel spins. The list leaves out further states, from 0.0 up.", "A further run with spin–orbit coupling didn't finish."]}}